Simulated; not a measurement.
{"formula": "AgF", "space_group": "Fm-3m", "property": "the optical frequencies, with the atoms that move in each", "method": {"name": "lattice dynamics at Γ, starting from the crystal as relaxed in rev-vdW-DF2", "program": "VASP 6.6.1", "run_in": "rev-vdW-DF2", "as_run": ["VASP calculated the vibrations at Γ from displacements in rev-vdW-DF2, for the relaxed crystal."], "in_general": "The harmonic frequencies at the zone centre of the primitive cell are calculated in the ground state's own method and magnetic order, for a metal or an insulator. They leave out the longitudinal shift, anharmonicity and the rest of the zone, so they can't show that a crystal is stable. Against 15 or more crystals' measurements, r²SCAN's and HSE06's highest frequency was typically 2 or 3% off, more if soft. Our DFT code gives the force constants, or VASP the forces on displaced atoms, from which our own scripts take them. The scripts impose the crystal's symmetry and the acoustic sum rule, and find the modes."}, "notes": ["VASP calculated the vibrations at Γ from displacements in rev-vdW-DF2, for the relaxed crystal."], "structure": {"cell": {"a": 4.953}, "sites": [["Ag", "4a", 0, 0, 0], ["F", "4b", 0.5, 0.5, 0.5]], "relaxed_in": "rev-vdW-DF2", "starting_structure": "a measured one from the Crystallography Open Database"}, "values": {"lowest_optical_vibration_at_Γ_in_cm⁻¹": 182, "highest_vibration_at_Γ_without_the_longitudinal_shift_in_cm⁻¹": 182}, "notes_on_the_results": {"notes": ["Optical vibrations at Γ in cm⁻¹: 182 (×3). Its kinetic energy is 85% F and 15% Ag.", "Each element's frequency in cm⁻¹, if one of its atoms moved in every primitive cell, all in step, with the other atoms held, as a root mean square over sites and directions: Ag 70 and F 167. That leaves out the forces between an atom and its own copies, the nearest 3.5 Å away, so an atom that moved alone could be far faster. The root mean square of all the frequencies at Γ, with the three acoustic ones as zero, is 128 cm⁻¹."]}, "run_times": {"this_calculation": ["VASP, rev-vdW-DF2 forces in one displaced cell for Γ phonons, 2 runs (2 atoms, 19×19×19 k-mesh): 63 to 79 s each on 16 vCPUs."]}}